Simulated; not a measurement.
{"material": "amorphous SiO₂/largely crystalline HfO₂ with an oxide layer of 75% Mg and 25% Y", "family": "dipole layers between amorphous silica and largely crystalline hafnia", "design": {"dopant": "Mg", "codopant": "Y", "share": 25}, "added_cations_1e14_per_cm2": {"Mg": 5.44, "Y": 1.81}, "method": "Learned potentials made this structure. NEP89 quenched the two films, and PET-MAD relaxed them, and then, with every mass set to 25 u, melted the middle of the stack at 5000 K, held it at 3200 K for 4.5 ps, cooled it to 1400 K in 9 ps and then to 100 K, and relaxed it. r²SCAN at 500 eV (PAW, Γ point, dipole correction) then relaxed it for up to 12 steps, towards 0.12 eV/Å. Atoms tagged 0 stayed where the potentials put them, and those tagged 2 moved as one body. The undoped stacks' and crystalline oxides' values were calculated beforehand in the DFT code, with the same PAW files. A threshold shift is the vacuum step of a blank, which is the same stack with a layer of HfO₂, less this stack's.", "check_against_measurements": "This method missed its check: for six elements, differences between mean shifts were 0.32 V off, where 0.25 was allowed and predicting no change gives 0.44. That supports a large change's direction, and not its size. The other quantities are unchecked. Measured with Y alone, in other stacks: −0.14 V for 0.1 nm of its oxide, and −0.22 V for 0.7 nm (Zheng et al., IEEE Transactions on Electron Devices, 2022).", "limits": "There is no silicon channel, gate metal or fixed charge, and the layer was put at the interface by hand. The potentials have no explicit long-range electrostatics. PET-MAD's energies favour large dipoles more than r²SCAN's do, so it probably exaggerates differences between layers. The slab's free faces can set its gap. The melt's height is fixed by an assumed volume for each oxide, which the added thickness mostly repeats.", "note": "This is one small glass. Its step scatters from glass to glass by 0.6 to 1.2 V, depending on the layer, so only the mean of many is a prediction. A state's shares are as the DFT code divides it among the atoms, and another division would give other shares.", "zero_of_the_shifts": "The blank only adds HfO₂ to HfO₂, which should shift nothing, yet its vacuum step lies 0.26 ± 0.05 V from that of the stack with no layer, for an unknown cause. So the zero of these shifts is unsure by about that much, and those from the blank were mostly more negative than the measured ones.", "threshold_shift_of_all_cells_V": {"mean": -0.3, "standard_error": 0.068, "cells": 128, "mean_from_the_stack_with_no_layer": -0.035}, "r2SCAN": {"vacuum_step_hafnia_less_silica_eV": -0.397, "slab_gap_eV": 4.152, "highest_filled_state_shares": {"Si": 0.0, "O": 0.94, "Hf": 0.04, "Y": 0.01, "Mg": 0.0}, "lowest_empty_state_shares": {"Si": 0.13, "O": 0.63, "Hf": 0.17, "Y": 0.02, "Mg": 0.06}, "threshold_shift_V": -0.565, "largest_force_left_eV_per_angstrom": 0.105, "dopants": {"Mg": {"effective_coordination_number": 4.18, "oxygen_bond_angstrom": 2.009, "share_of_its_oxygens_on_Si": 0.43, "share_of_its_oxygens_on_Hf": 0.65}, "Y": {"effective_coordination_number": 5.6, "oxygen_bond_angstrom": 2.304, "share_of_its_oxygens_on_Si": 0.5, "share_of_its_oxygens_on_Hf": 0.67}}, "Si_O_Si_bridges": 41, "oxygens_on_one_Si": 14, "O_O_bonds": 0}, "structure_from_the_learned_potentials": {"cell_angstrom": [10.5, 10.5, 28.0], "elements": "Si O Si O O Si Si O Si O O O O Si O Si O O O O Si O Si O O Si Si Si O O O O Si O O Si O O O Si O O O Si O Si O O O O O O O Si Si O O O O O O O Si Si Si O Si O O Si O O Hf Hf Hf Hf Hf O O O Hf Hf O Hf Hf O O O O O O Hf O O O O O O Hf Hf O Hf O O O O O O Hf O O O Hf O Hf O Hf Hf O O O O O Hf O Hf O O O O O Hf Hf O Hf Hf O O O O O O O O O Y O Mg O O Mg Mg O Mg O Mg O O Y O Mg", "tags": "11110010100100000000010111100001010100101010001010110011000111111111001122212222211122112112121211111212111212122212112122121212122112212111212211111111111111111", "positions_angstrom": [[7.073, 4.751, 8.884], [7.088, 4.527, 15.568], [0.306, 1.94, 12.299], [10.034, 0.493, 12.104], [0.617, 8.298, 5.54], [5.634, 7.336, 8.22], [4.788, 3.258, 10.532], [6.863, 6.361, 8.67], [9.17, 10.05, 11.051], [8.092, 10.269, 7.616], [0.619, 5.64, 5.675], [4.748, 7.856, 9.47], [3.835, 1.949, 5.049], [0.667, 4.243, 6.505], [4.625, 6.351, 7.394], [8.202, 0.136, 6.021], [4.425, 3.103, 7.291], [7.179, 9.641, 5.209], [0.771, 4.534, 8.104], [8.822, 2.155, 8.25], [4.677, 1.736, 8.129], [5.732, 4.138, 9.573], [8.435, 2.931, 6.883], [2.251, 8.728, 9.746], [7.991, 3.199, 12.533], [3.006, 5.375, 11.835], [2.526, 4.068, 17.263], [1.352, 7.004, 6.136], [7.817, 1.752, 5.898], [5.42, 7.312, 5.048], [9.778, 3.491, 6.183], [10.2, 9.355, 10.022], [3.579, 0.453, 5.692], [6.757, 8.134, 14.086], [2.006, 3.444, 6.073], [3.262, 7.501, 10.03], [9.753, 10.49, 5.541], [1.272, 7.04, 7.769], [3.506, 6.913, 11.559], [5.799, 8.831, 5.614], [8.313, 9.002, 11.946], [2.869, 7.014, 5.587], [3.749, 3.698, 18.244], [7.788, 0.97, 8.664], [6.238, 1.427, 8.453], [0.658, 9.84, 6.037], [8.229, 4.343, 9.947], [2.009, 0.063, 5.483], [0.056, 6.322, 10.064], [0.725, 9.852, 7.646], [8.106, 0.498, 10.187], [7.516, 0.266, 13.647], [3.978, 0.544, 7.27], [3.627, 3.347, 5.895], [0.111, 6.19, 11.72], [1.467, 0.803, 9.622], [5.976, 8.555, 7.207], [4.214, 4.76, 5.296], [7.401, 4.099, 7.406], [1.415, 5.23, 11.886], [0.171, 7.418, 12.706], [4.032, 2.086, 9.589], [8.867, 3.862, 11.36], [1.113, 5.941, 8.905], [7.855, 9.178, 13.544], [3.502, 4.931, 13.313], [1.077, 9.833, 9.251], [9.366, 5.214, 12.128], [4.566, 9.791, 5.131], [4.319, 6.324, 5.791], [1.92, 2.001, 12.195], [3.426, 4.115, 10.848], [6.86, 4.469, 21.42], [9.447, 2.715, 22.519], [4.197, 9.718, 22.512], [2.55, 5.755, 14.977], [9.449, 9.715, 22.516], [8.3, 0.969, 22.944], [5.451, 6.216, 20.936], [2.729, 6.218, 21.131], [1.613, 4.468, 21.423], [10.268, 7.313, 14.776], [4.394, 6.592, 15.616], [7.968, 1.108, 17.374], [9.446, 6.214, 22.518], [5.491, 4.471, 22.895], [1.531, 7.868, 19.28], [6.412, 4.427, 19.066], [0.24, 7.97, 22.885], [4.438, 9.408, 15.804], [1.309, 4.56, 19.381], [1.613, 7.969, 21.415], [2.015, 5.652, 17.182], [8.299, 4.468, 22.947], [4.351, 8.0, 18.345], [0.24, 4.464, 22.893], [9.238, 9.15, 14.504], [6.997, 6.661, 17.17], [3.222, 8.246, 16.66], [0.076, 2.997, 18.867], [4.228, 0.763, 18.152], [6.862, 7.963, 21.417], [3.071, 3.948, 15.707], [2.726, 2.72, 21.135], [6.564, 0.953, 19.348], [6.741, 9.832, 17.238], [9.493, 7.88, 19.231], [0.202, 2.71, 20.937], [5.348, 2.66, 18.811], [7.981, 6.214, 21.125], [6.796, 8.11, 19.305], [5.448, 2.726, 20.935], [6.864, 0.968, 21.417], [2.726, 9.719, 21.124], [0.454, 9.535, 18.802], [5.489, 0.97, 22.884], [4.929, 0.797, 15.987], [5.433, 9.674, 18.822], [8.3, 7.961, 22.944], [0.56, 5.347, 14.697], [7.976, 2.72, 21.13], [3.05, 7.972, 22.942], [8.792, 2.27, 18.647], [4.197, 2.72, 22.521], [8.545, 6.325, 14.628], [1.611, 0.968, 21.417], [1.839, 9.626, 17.32], [3.05, 0.967, 22.943], [3.09, 1.332, 15.675], [0.199, 9.719, 20.931], [5.491, 7.969, 22.888], [8.252, 8.232, 17.764], [6.52, 6.426, 15.251], [3.049, 4.472, 22.952], [4.198, 6.219, 22.521], [0.309, 6.28, 18.64], [5.449, 9.714, 20.928], [9.322, 10.032, 17.676], [8.736, 1.948, 15.792], [6.198, 2.182, 17.052], [0.206, 6.214, 20.938], [1.389, 2.884, 17.327], [0.24, 0.963, 22.891], [7.973, 9.716, 21.135], [10.217, 2.933, 11.096], [3.363, 2.599, 13.895], [2.63, 6.075, 9.474], [2.307, 1.051, 17.478], [5.257, 2.598, 11.861], [5.265, 1.764, 14.332], [7.666, 4.584, 17.518], [2.126, 2.38, 10.28], [1.844, 7.644, 15.228], [6.629, 1.857, 12.986], [1.128, 0.985, 19.203], [5.617, 6.447, 18.88], [9.54, 4.734, 18.152], [10.397, 2.348, 13.79], [9.062, 4.103, 14.524], [9.95, 7.299, 16.875], [9.342, 0.736, 14.391]]}, "structure_after_r2SCAN": {"cell_angstrom": [10.5, 10.5, 28.0], "elements": "Si O Si O O Si Si O Si O O O O Si O Si O O O O Si O Si O O Si Si Si O O O O Si O O Si O O O Si O O O Si O Si O O O O O O O Si Si O O O O O O O Si Si Si O Si O O Si O O Hf Hf Hf Hf Hf O O O Hf Hf O Hf Hf O O O O O O Hf O O O O O O Hf Hf O Hf O O O O O O Hf O O O Hf O Hf O Hf Hf O O O O O Hf O Hf O O O O O Hf Hf O Hf Hf O O O O O O O O O Y O Mg O O Mg Mg O Mg O Mg O O Y O Mg", "tags": "11110010100100000000010111100001010100101010001010110011000111111111001122212222211122112112121211111212111212122212112122121212122112212111212211111111111111111", "positions_angstrom": [[7.072, 4.758, 8.88], [7.149, 4.77, 15.629], [0.318, 2.043, 12.311], [10.044, 0.6, 12.1], [0.617, 8.298, 5.54], [5.634, 7.336, 8.22], [4.779, 3.305, 10.509], [6.863, 6.361, 8.67], [9.193, 10.133, 11.064], [8.092, 10.269, 7.616], [0.619, 5.64, 5.675], [4.741, 7.875, 9.452], [3.835, 1.949, 5.049], [0.667, 4.243, 6.505], [4.625, 6.351, 7.394], [8.202, 0.136, 6.021], [4.425, 3.103, 7.291], [7.179, 9.641, 5.209], [0.771, 4.534, 8.104], [8.822, 2.155, 8.25], [4.677, 1.736, 8.129], [5.712, 4.169, 9.531], [8.435, 2.931, 6.883], [2.254, 8.782, 9.718], [7.996, 3.314, 12.561], [2.993, 5.452, 11.815], [2.573, 4.39, 17.281], [1.352, 7.004, 6.136], [7.817, 1.752, 5.898], [5.42, 7.312, 5.048], [9.778, 3.491, 6.183], [10.214, 9.427, 10.037], [3.579, 0.453, 5.692], [6.752, 8.304, 14.07], [2.006, 3.444, 6.073], [3.248, 7.551, 10.013], [9.753, 10.49, 5.541], [1.272, 7.04, 7.769], [3.477, 6.997, 11.546], [5.799, 8.831, 5.614], [8.333, 9.093, 11.954], [2.869, 7.014, 5.587], [3.793, 4.019, 18.264], [7.788, 0.97, 8.664], [6.238, 1.427, 8.453], [0.658, 9.84, 6.037], [8.22, 4.375, 9.952], [2.009, 0.063, 5.483], [0.039, 6.373, 10.037], [0.725, 9.852, 7.646], [8.106, 0.533, 10.187], [7.508, 0.41, 13.61], [3.978, 0.544, 7.27], [3.627, 3.347, 5.895], [0.112, 6.281, 11.699], [1.475, 0.864, 9.578], [5.976, 8.555, 7.207], [4.214, 4.76, 5.296], [7.401, 4.099, 7.406], [1.403, 5.293, 11.847], [0.195, 7.532, 12.652], [4.026, 2.12, 9.577], [8.869, 3.946, 11.376], [1.105, 5.95, 8.906], [7.861, 9.328, 13.534], [3.497, 5.077, 13.304], [1.08, 9.886, 9.246], [9.364, 5.315, 12.12], [4.566, 9.791, 5.131], [4.319, 6.324, 5.791], [1.929, 2.086, 12.194], [3.429, 4.172, 10.853], [6.928, 4.836, 21.417], [9.516, 3.083, 22.516], [4.266, 10.085, 22.509], [2.619, 6.016, 14.965], [9.518, 10.082, 22.513], [8.369, 1.336, 22.941], [5.519, 6.584, 20.933], [2.798, 6.585, 21.128], [1.682, 4.836, 21.42], [10.302, 7.498, 14.76], [4.426, 6.856, 15.631], [7.992, 1.444, 17.378], [9.515, 6.582, 22.515], [5.56, 4.838, 22.892], [1.596, 8.229, 19.273], [6.465, 4.784, 19.065], [0.309, 8.338, 22.882], [4.442, 9.7, 15.734], [1.39, 4.914, 19.367], [1.682, 8.336, 21.412], [2.078, 5.976, 17.171], [8.368, 4.836, 22.944], [4.416, 8.36, 18.305], [0.309, 4.831, 22.89], [9.236, 9.328, 14.498], [7.059, 6.987, 17.159], [3.248, 8.554, 16.635], [0.135, 3.353, 18.886], [4.275, 1.087, 18.189], [6.931, 8.331, 21.414], [3.125, 4.228, 15.73], [2.795, 3.088, 21.132], [6.652, 1.297, 19.335], [6.745, 10.184, 17.208], [9.558, 8.239, 19.199], [0.271, 3.078, 20.934], [5.408, 3.012, 18.813], [8.05, 6.582, 21.122], [6.868, 8.469, 19.293], [5.516, 3.094, 20.933], [6.932, 1.336, 21.414], [2.795, 10.086, 21.121], [0.501, 9.886, 18.791], [5.558, 1.337, 22.881], [4.974, 1.072, 16.024], [5.484, 10.014, 18.839], [8.369, 8.328, 22.941], [0.612, 5.557, 14.71], [8.044, 3.087, 21.127], [3.119, 8.339, 22.939], [8.84, 2.691, 18.552], [4.266, 3.087, 22.518], [8.585, 6.522, 14.593], [1.68, 1.335, 21.414], [1.879, 9.952, 17.31], [3.118, 1.334, 22.94], [3.122, 1.602, 15.718], [0.268, 10.087, 20.928], [5.559, 8.336, 22.885], [8.314, 8.577, 17.737], [6.552, 6.64, 15.274], [3.118, 4.839, 22.949], [4.267, 6.586, 22.518], [0.387, 6.631, 18.634], [5.518, 10.081, 20.926], [9.359, 10.379, 17.663], [8.694, 2.2, 15.725], [6.222, 2.506, 17.058], [0.274, 6.581, 20.935], [1.423, 3.219, 17.332], [0.309, 1.331, 22.888], [8.041, 10.083, 21.132], [10.212, 3.021, 11.106], [3.33, 2.786, 13.944], [2.622, 6.109, 9.476], [2.36, 1.378, 17.511], [5.285, 2.648, 11.816], [5.27, 2.036, 14.363], [7.753, 4.926, 17.565], [2.144, 2.414, 10.291], [1.881, 7.896, 15.196], [6.618, 2.006, 13.015], [1.175, 1.34, 19.204], [5.682, 6.808, 18.877], [9.608, 5.114, 18.203], [10.426, 2.481, 13.794], [9.087, 4.293, 14.531], [9.991, 7.611, 16.846], [9.304, 0.914, 14.402]]}, "run_times": ["melt and quench of 2 cells with the learned potential PET-MAD, 64 runs (161 atoms): 2,203 to 5,291 s each on 4 vCPUs (AMD EPYC, Intel Xeon).", "r²SCAN relaxation, 128 runs (161 atoms): 107 to 1,640 s each on 16 vCPUs (AMD EPYC, Intel Xeon).", "HSE06 single point, 4 runs (161 atoms): 355 to 599 s each on 16 vCPUs (AMD EPYC)."]}